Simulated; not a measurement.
{"formula": "CuNbS3", "space_group": "Pnma", "property": "point defect", "of": {"defect": "S vacancy", "site": ["S", "4c", 0.4157, 0.25, 0.6748]}, "method": {"name": "r²SCAN supercell at one k-point, searched from several starting structures in PBEsol, corrected for its size, and set against HSE06's band edges", "program": "VASP 6.6.1, with our DFT code for the band edges and the permittivity, and pydefect 0.10.1 for the correction", "known_error": "Seven anion vacancies' levels were 0.6 eV from measured ones on average; formation energies were 0.5 eV off for Schottky and Frenkel pairs, nearly all in halides, and a like calculation of neutral oxygen vacancies was 0.8 eV off."}, "notes": ["The remaining notes are on the crystal's structure and ground state.", "r²SCAN puts Cu's and Ag's filled d levels too high, so such a compound's gap is typically 0.6 to 1.1 eV too narrow, and can close."], "caution": "Some of these results are doubtful; see the notes after them.", "values": {"host_band_gap_eV": 1.01, "stable_charges": [2, 1, 0], "further_charges_may_be_stable": true, "transition_levels": [{"charges": "+2/+1", "above_valence_band_eV": 0.78, "below_conduction_band_eV": 0.23, "kind": "shallow donor"}, {"charges": "+1/0", "above_valence_band_eV": 0.96, "below_conduction_band_eV": 0.06, "kind": "shallow donor"}], "formation_energy_with_fermi_level_at_valence_band_top_eV": {"+2": 0.11, "+1": 0.9, "0": 1.85}, "formation_energy_with_fermi_level_in_mid_gap_eV": 1.12, "growth_for_these_energies": {"favours_the_defect": "most", "chemical_potentials_from_elements_at_0_K_eV": {"S": -0.29}, "in_equilibrium_with": ["solid Cu₃NbS₄ from the Materials Project", "solid CuNb₂S₄ from our own calculations"]}, "opposite_growth": {"chemical_potentials_from_elements_at_0_K_eV": {"S": 0.0}, "in_equilibrium_with": ["elemental S"], "adds_to_formation_energy_eV": 0.29}}, "structure": {"cell": {"a": 9.542, "b": 3.512, "c": 11.926}, "sites": [["Cu", "4c", 0.2287, 0.25, 0.2132], ["Nb", "4c", 0.3944, 0.25, 0.8657], ["S", "4c", 0.277, 0.25, 0.3988], ["S", "4c", 0.4182, 0.25, 0.0986], ["S", "4c", 0.4157, 0.25, 0.6748]], "relaxed_in": "r²SCAN", "starting_structure": "a calculated one from the Open Quantum Materials Database"}, "ground_state": {"method": "r²SCAN", "program": "our DFT code", "energy_above_hull_meV_per_atom": 0, "magnetic_order": "none"}, "notes_on_the_results": {"notes": ["Charges from +2 to 0 were calculated, in a supercell of 60 atoms whose images lie 9.5 Å apart. There, at one mean-value k-point, away from Γ, VASP relaxed seven defect structures with PBEsol, and then, with r²SCAN, the best at each charge that the defect held. A relaxation stops, often at its first step in the second functional, once it is predicted to gain under 4 meV more in the first or 8 meV in the second, and that gain is counted. One that runs out of steps may have up to 50 meV left. The size correction (after Kumagai and Oba) uses a static permittivity of 9 to 55 by axis, from our DFT code's perturbation theory with r²SCAN. That functional gives this crystal a direct gap of only 0.54 eV, so the permittivity is a rough one, from a coarse k-mesh that avoids the points of high symmetry. Of three sites it is on the one that is lowest at a charge of +2, by 0.60 and 0.76 eV in PBEsol. Its other charges were started only there, and on another site its levels may differ.", "Aligned by the mean electrostatic potential, HSE06's valence-band top lies 0.43 eV below r²SCAN's, and its conduction-band bottom 0.09 eV above r²SCAN's, whose gap is 0.50 eV with the supercell's settings. Unless it is said below, a deep level stays put while those edges move, so its depth changes by that edge's shift.", "The level (+2/+1) is shallow: no deeper state of its electron was found by a search that began in PBEsol, and a hydrogen-like model with a calculated band mass of 1.4 free-electron masses binds it by roughly 0.23 eV. The level (+1/0) is shallow: no deeper state of its electron was found by a search that began in PBEsol, and a hydrogen-like model with a calculated band mass of 1.4 free-electron masses binds it by roughly 0.057 eV.", "At a charge of +2, its 2 nearest Cu (at first 2.28 Å away) move about 0.5 Å outwards, and its nearest Nb (at first 2.29 Å away) moves about 0.75 Å outwards.", "No run was made at a negative charge, since the search stops where PBEsol shows no level of the defect's own for more electrons, so such a state isn't ruled out."]}, "run_times": {"this_property": ["Our DFT code, r²SCAN single point (20 atoms, 24 k-points): 18 s on 4 vCPUs (Intel Xeon).", "Our DFT code, HSE06 single point with band energies (20 atoms, 48 k-points, bands at 3 k-points): 2.5 min on 32 vCPUs (Intel Xeon).", "Our DFT code, r²SCAN single point with band energies (20 atoms, 48 k-points, bands at 4 k-points): 21 s on 4 vCPUs (Intel Xeon).", "Our DFT code, r²SCAN DFPT permittivity and Born charges with their ground state (20 atoms, 24 k-points): 5.8 min on 16 vCPUs (Intel Xeon).", "Our DFT code, r²SCAN DFPT Γ-point phonons with their ground state (20 atoms, 24 k-points): 45 min on 16 vCPUs (Intel Xeon).", "pydefect, finite-size charge corrections, 6 runs: 2 to 4 s each on 4 vCPUs (Intel Xeon), summing to 14 s.", "Its runs, timed or not, include those on the perfect crystal, and any on an element, but not those behind its hull of competing phases."]}}